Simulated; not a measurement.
{"formula": "PbO2", "space_group": "P4_2/mnm", "property": "relaxed structure and ground state", "method": {"name": "revPBE+D3", "program": "dft", "in_general": "The crystal is relaxed with density functional theory in a plane-wave PAW code, using revPBE+D3, with spin. That is revPBE, a GGA functional, with the D3(BJ) correction for dispersion forces. DFT starts from a learned potential's guess (PET-MAD or PET-OMat) where that lies near the starting structure, and from the starting structure too where the guess goes far. A few collinear magnetic orders are tried wherever a moment survives, and the relaxation keeps the starting symmetry unless such an order lowers it. All this is at 0 K, for perfectly ordered crystals, without zero-point energy, spin–orbit coupling or a Hubbard U."}, "structure": {"cell": {"a": 5.031, "c": 3.444}, "sites": [["Pb", "2a", 0, 0, 0], ["O", "4f", 0.3074, 0.3074, 0]], "relaxed_in": "revPBE+D3", "starting_structure": "a measured one from the Crystallography Open Database", "before_relaxation": {"space_group": "P4_2/mnm", "cell": {"a": 4.958, "c": 3.388}, "sites": [["Pb", "2a", 0, 0, 0], ["O", "4f", 0.3072, 0.3072, 0]]}}, "values": {"volume_Å3_per_atom": 14.53, "density_g_per_cm3": 9.11, "formation_energy_eV_per_atom": -0.788, "band_gap_eV": 0.0, "magnetic_order": "none"}, "measured": ["Measured at an unlisted temperature: a = 4.958 Å and c = 3.388 Å (Bolzan et al., Acta Crystallographica B, 1997; COD 9014175). The relaxed volume is 4.7% larger. In the measured cell, the relaxed fractional coordinates put every atom within 0.01 Å of its measured place."], "notes_on_the_results": {"notes": ["Relaxed PbO₂: space group P4_2/mnm, 6 atoms in the primitive cell, 14.53 Å³ per atom, 9.11 g/cm³", "Neighbours: Pb has 6 O (2 at 2.19 and 4 at 2.20 Å) [PbO₆ octahedron, angles 77 to 103°]. O has 3 Pb (1 at 2.19 and 2 at 2.20 Å). The shortest Pb–Pb distance is 3.44 Å.", "Formation energy: −0.788 eV per atom, from fcc Pb (space group Fm-3m) and O₂ molecules.", "Magnetism: no moments survive from a start with parallel spins.", "Band gap (revPBE+D3): none, or under 0.05 eV, as the valence and conduction bands touch or nearly do. The density of states at the Fermi level, averaged over about 0.1 eV, is 0.08 per eV per atom."]}, "run_times": {"this_calculation": ["revPBE+D3 single point, 5 runs (6 atoms): from 5 s (175 k-points, light settings) to 10 s (980 k-points) on 4 vCPUs (Intel Xeon), summing to 33 s.", "revPBE+D3 relaxation (6 atoms, 192 k-points, 6 steps): 9 s on 4 vCPUs (Intel Xeon).", "revPBE+D3 single point with band energies, 4 runs (6 atoms, 504 k-points): from 6 s (bands at 45 k-points) to 17 s (bands at 743 k-points) on 4 vCPUs (Intel Xeon), summing to 40 s.", "s-dftd3, D3 dispersion energies at several volumes (6 atoms): 1 s on 4 vCPUs (Intel Xeon).", "Together these used 5.5 vCPU-minutes."]}}